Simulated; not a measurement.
{"formula": "Mg3CuIn", "space_group": "C2/m", "property": "orbital make-up of the electronic states", "method": {"name": "r²SCAN, with Löwdin's projections of the states", "program": "our DFT code", "known_error": "In our tests on 61 crystals, our DFT code and VASP agreed within 0.05 eV on a centre and 1 point on a share nine times in ten, but another choice of orbitals often changes a share by 10 to 60% of itself, and typically moves a centre by 0.1 eV, or by 0.3 for an early metal's d and 0.7 for a metal's p."}, "notes": ["Our DFT code projects the states on free atoms' orbitals, made orthogonal by Löwdin's method, and our own script averages over energy, so counts and shares are approximate.", "A shell's centre is the mean energy of the middle 80% of its filled states, over all its element's atoms, and its marks are the means around their 10% and 90% points. Its count includes its share of the bonds, so a formally empty shell has one too.", "Energies are from the Fermi level, and states are counted down to −12 eV, or −17 for In 5s and In 5p. A shell may have gaps between its marks, so its centre is a mean and needn't be a level. Weight in a distant band can pull a mark far out, and the centre too.", "Densities of states are of both spins, and are converged to about 5%, except beside narrow peaks and in dips. Those at the Fermi level are averaged over about 0.1 eV, so beside a steep edge they take in its tail.", "These states are calculated without spin–orbit coupling, which would split In 5p."], "caution": "Some of these results are doubtful; see the notes after them.", "structure": {"cell": {"a": 10.241, "b": 4.525, "c": 8.752, "beta": 92.52}, "sites": [["Mg", "4i", 0.0922, 0, 0.3608], ["Mg", "4i", 0.1285, 0, 0.902], ["Mg", "4i", 0.3884, 0, 0.3655], ["Cu", "4i", 0.246, 0, 0.6079], ["In", "4i", 0.4086, 0, 0.8634]], "relaxed_in": "r²SCAN", "starting_structure": "a calculated one from the Alexandria database"}, "values": {"filled_shells": {"Cu 3d": {"electrons_per_atom": 9.8, "centre_eV": -3.42, "lower_mark_eV": -4.0, "upper_mark_eV": -2.8}, "In 5s": {"electrons_per_atom": 1.5, "centre_eV": -5.88, "lower_mark_eV": -8.1, "upper_mark_eV": -1.9}, "In 5p": {"electrons_per_atom": 3.4, "centre_eV": -2.62, "lower_mark_eV": -5.7, "upper_mark_eV": -0.6}}, "states_at_the_fermi_level_per_eV_per_atom": 0.31, "mean_states_per_eV_per_atom_in_ranges_from_the_fermi_level": {"−1.5 to 0 eV": 0.33, "−0.3 to 0 eV": 0.32, "0 to 0.3 eV": 0.33, "0 to 1.5 eV": 0.33}, "shares_at_the_fermi_level_percent": {"In 5p": 30, "In 5s": 7, "Cu 3d": 3, "the rest": 59}, "states_at_the_fermi_level_per_eV_per_atom_of_its_element": {"Cu 3d": 0.053, "In 5s": 0.11, "In 5p": 0.48}}, "ground_state": {"method": "r²SCAN", "program": "our DFT code", "energy_above_hull_meV_per_atom": 52, "magnetic_order": "none"}, "notes_on_the_results": {"notes": ["Within 1.5 eV of the Fermi level the density of states, per eV and atom and averaged over about 0.1 eV, is highest (0.42) at the lower end of that range. Within 1.5 eV of the Fermi level it is lowest (0.28) at −0.65 eV.", "The rest of the states lies in shells that aren't named, such as most elements' outer s, or in no orbital, as between the atoms. At the Fermi level it is so large that the named shells are a poor description. Most metals' empty p shells aren't projected on, so their neighbours' counts and shares take in part of that weight."]}, "run_times": {"this_property": ["Our DFT code, r²SCAN single point with density of states (10 atoms, 324 k-points, 2,048-point k-mesh for the density of states): 23 s on 16 vCPUs (AMD EPYC)."]}}